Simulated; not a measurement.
{"material": "β-Ga₂O₃/β-AlGaO₃ on β-Al₀.₅Ga₁.₅O₃(010)", "family": "junctions of β-Ga₂O₃'s alloys", "design": {"substrate": "beta-Al0.5Ga1.5O3", "face": "010", "first": "beta-Ga2O3", "second": "beta-AlGaO3"}, "junction": "β-Ga₂O₃/β-AlGaO₃ on β-Al₀.₅Ga₁.₅O₃(010)", "structure": "β-gallia", "substrate": "β-Al₀.₅Ga₁.₅O₃", "face": "(010)", "method": {"program": "dft", "version": "0.2.0 for most permittivities and relaxations of superlattices", "settings": "PAW at 520 eV. Each layer is relaxed in r²SCAN as a strained bulk crystal. Its band edges are those of a dielectric-dependent hybrid, which is PBE0 with its share of exact exchange set once to the inverse of the layer's electronic permittivity in r²SCAN. r²SCAN adds the shifts from a finer k-mesh and from spin–orbit coupling. The potentials at the atoms of an r²SCAN superlattice line up the two layers, whose middles are held while the interfaces relax, and the barriers are the mean of its two interfaces'."}, "check_against_measurements": {"summary": "The barrier for electrons was compared with 10 measured junctions of β-(Al,Ga)₂O₃ on β-Ga₂O₃ (Bhuiyan et al., 2020, 2021 and 2023; Wakabayashi et al., 2018), each a valence offset from photoemission plus measured gaps, with up to 52% Al, which was rounded to eighths. Its mean error was 0.07 eV in a value and 0.12 eV in a change between two junctions, but nine of the ten come from one laboratory and are uncertain by 0.15 to 0.2 eV, and four are on (100), which isn't offered here since its calculated value depends by up to 0.2 eV on where the alloy's cell is cut. The barrier for holes, on which the type of alignment rests, failed its check, and the face's effect, alloys with In or more Al, other substrates and the gaps are unchecked.", "properties": {"barrier for electrons": {"bar": "met", "least_change_taken_as_resolved": "0.2 eV"}}, "failed": {"barrier for holes": "an error in a change of 0.133 eV, against a bar of 0.06 and 0.125 for predicting no change"}}, "warnings": "An alloy is one small ordered cell, the interfaces are undoped, and the atoms don't vibrate. Whether a layer could be grown, or would relax its strain, separate or take another structure, is untested.", "definitions": "The barrier for electrons is the second layer's conduction edge less the first's, and that for holes is the first's valence edge less the second's. Of the four methods, the last is the result, and the only one that the check against measurements speaks of. The substrate only sets the lattice in the plane. Strain is positive under tension, against a lattice that in an alloy is interpolated linearly between calculated ones.", "barriers_from_the_first_layer_into_the_second_eV": {"r²SCAN": {"electrons": 1.013, "holes": -0.276}, "HSE06": {"electrons": 0.97, "holes": -0.234}, "dielectric-dependent hybrid": {"electrons": 1.102, "holes": -0.0}, "that hybrid with spin–orbit coupling": {"electrons": 1.102, "holes": -0.0}}, "calculated_alignment": "between straddling and staggered, as one barrier is under 0.1 eV", "layers": [{"material": "β-Ga₂O₃", "is_an_ordered_model_of_an_alloy": false, "strains_along_the_cell_vectors_in_the_plane_percent": [-0.83, -0.91], "principal_strains_in_the_plane_percent": [-0.95, -0.81], "strain_along_the_growth_percent": 0.55, "mean_bonds_A": {"Ga–O": 1.991, "Ga–O in tetrahedra": 1.839}, "electronic_permittivity_r2scan": 3.76, "share_of_exact_exchange": 0.266, "orbitals_of_the_edges_r2scan": {"valence": {"O 2p": 0.986, "Ga 4p": 0.005, "Ga 3d": 0.007}, "conduction": {"O 2s": 0.322, "O 2p": 0.01, "Ga 4s": 0.659, "Ga 4p": 0.008}}, "gap_eV": {"r²SCAN": 3.127, "HSE06": 4.277, "dielectric-dependent hybrid": 5.158, "that hybrid with spin–orbit coupling": 5.159}, "structure_before_relaxing_A": {"symbols": ["O", "O", "O", "O", "O", "O", "O", "O", "O", "O", "O", "O", "Ga", "Ga", "Ga", "Ga", "Ga", "Ga", "Ga", "Ga"], "cell": [[5.761, 0.0, 0.0], [-2.910677, 11.787965, 0.0], [0.0, 0.0, 3.055214]], "positions": [[0.153448, 1.945014, 0.0], [2.739896, 2.039318, 0.0], [0.036881, 5.846831, 0.0], [2.813442, 5.941134, 0.0], [0.110427, 9.748647, 0.0], [2.696875, 9.842951, 0.0], [4.26878, 0.047152, 1.527607], [1.565766, 3.854665, 1.527607], [4.152213, 3.948968, 1.527607], [-1.30189, 7.838997, 1.527607], [1.284557, 7.933301, 1.527607], [-1.418457, 11.740813, 1.527607], [2.962416, 4.007908, 0.0], [-0.112093, 7.780057, 0.0], [1.343246, 1.886074, 1.527607], [1.507077, 9.901891, 1.527607], [4.318034, 1.060917, 0.0], [-1.467711, 10.727048, 0.0], [-0.012373, 4.833066, 1.527607], [2.862695, 6.954899, 1.527607]]}, "structure_after_relaxing_A": {"symbols": ["O", "O", "O", "O", "O", "O", "O", "O", "O", "O", "O", "O", "Ga", "Ga", "Ga", "Ga", "Ga", "Ga", "Ga", "Ga"], "cell": [[5.761, 0.0, 0.0], [-2.910677, 11.787965, 0.0], [0.0, 0.0, 3.055749]], "positions": [[0.147411, 1.95062, 0.0], [2.735464, 2.037589, 0.0], [0.026306, 5.850513, 0.0], [2.824017, 5.937453, 0.0], [0.114859, 9.750376, 0.0], [2.702912, 9.837346, 0.0], [4.279355, 0.04347, 1.527875], [1.570197, 3.856394, 1.527875], [4.158251, 3.943363, 1.527875], [-1.307928, 7.844602, 1.527875], [1.280125, 7.931571, 1.527875], [-1.429032, 11.744495, 1.527875], [2.96342, 4.01699, 0.0], [-0.113097, 7.770975, -0.0], [1.342241, 1.876993, 1.527875], [1.508082, 9.910972, 1.527875], [4.314181, 1.061853, -0.0], [-1.463858, 10.726112, 0.0], [-0.00852, 4.83213, 1.527875], [2.858842, 6.955836, 1.527875]]}}, {"material": "β-AlGaO₃", "is_an_ordered_model_of_an_alloy": true, "strains_along_the_cell_vectors_in_the_plane_percent": [0.82, 0.92], "principal_strains_in_the_plane_percent": [0.81, 0.96], "strain_along_the_growth_percent": -1.18, "mean_bonds_A": {"Al–O": 1.934, "Ga–O in tetrahedra": 1.847}, "electronic_permittivity_r2scan": 3.35, "share_of_exact_exchange": 0.298, "orbitals_of_the_edges_r2scan": {"valence": {"O 2p": 0.981, "Ga 4p": 0.007}, "conduction": {"O 2s": 0.305, "O 2p": 0.06, "Al 3s": 0.196, "Ga 4s": 0.425, "Ga 4p": 0.013}}, "gap_eV": {"r²SCAN": 3.864, "HSE06": 5.013, "dielectric-dependent hybrid": 6.26, "that hybrid with spin–orbit coupling": 6.261}, "structure_before_relaxing_A": {"symbols": ["O", "O", "O", "O", "O", "O", "O", "O", "O", "O", "O", "O", "Al", "Al", "Al", "Al", "Ga", "Ga", "Ga", "Ga"], "cell": [[5.761, 0.0, 0.0], [-2.910677, 11.787965, 0.0], [0.0, 0.0, 2.958312]], "positions": [[0.153448, 1.945014, 0.0], [2.739896, 2.039318, 0.0], [0.036881, 5.846831, 0.0], [2.813442, 5.941134, 0.0], [0.110427, 9.748647, 0.0], [2.696875, 9.842951, 0.0], [4.26878, 0.047152, 1.479156], [1.565766, 3.854665, 1.479156], [4.152213, 3.948968, 1.479156], [-1.30189, 7.838997, 1.479156], [1.284557, 7.933301, 1.479156], [-1.418457, 11.740813, 1.479156], [2.962416, 4.007908, 0.0], [-0.112093, 7.780057, 0.0], [1.343246, 1.886074, 1.479156], [1.507077, 9.901891, 1.479156], [4.318034, 1.060917, 0.0], [-1.467711, 10.727048, 0.0], [-0.012373, 4.833066, 1.479156], [2.862695, 6.954899, 1.479156]]}, "structure_after_relaxing_A": {"symbols": ["O", "O", "O", "O", "O", "O", "O", "O", "O", "O", "O", "O", "Al", "Al", "Al", "Al", "Ga", "Ga", "Ga", "Ga"], "cell": [[5.761, 0.0, 0.0], [-2.910677, 11.787965, 0.0], [0.0, 0.0, 2.93893]], "positions": [[0.19654, 1.929838, 0.0], [2.729912, 2.069231, 0.0], [0.038425, 5.911523, 0.0], [2.811898, 5.876442, -0.0], [0.120411, 9.718734, -0.0], [2.653783, 9.858127, 0.0], [4.267237, -0.01754, 1.469465], [1.575749, 3.824751, 1.469465], [4.109122, 3.964144, 1.469465], [-1.258799, 7.823821, 1.469465], [1.274574, 7.963214, 1.469465], [-1.416914, 11.805506, 1.469465], [2.932264, 4.009838, 0.0], [-0.081942, 7.778127, 0.0], [1.373397, 1.884144, 1.469465], [1.476926, 9.903821, 1.469465], [4.32818, 1.07619, 0.0], [-1.477857, 10.711776, 0.0], [-0.022519, 4.817793, 1.469465], [2.872842, 6.970172, 1.469465]]}}], "superlattice": {"thicknesses_A": {"β-AlGaO₃": 10.3, "β-Ga₂O₃": 10.7}, "atoms_held": [2, 5, 9, 12, 16, 19, 22, 25, 29, 32, 36, 39, 44, 47, 50, 53, 58, 61, 64, 67, 71, 74, 78, 81, 85, 88, 93, 96, 100, 103, 107, 110, 113, 116, 121, 124, 127, 130, 135, 138], "structure_before_relaxing_A": {"symbols": ["O", "O", "O", "O", "O", "O", "O", "O", "O", "O", "O", "O", "O", "O", "O", "O", "O", "O", "O", "O", "O", "O", "O", "O", "O", "O", "O", "O", "O", "O", "O", "O", "O", "O", "O", "O", "O", "O", "O", "O", "O", "O", "Al", "Al", "Al", "Al", "Al", "Al", "Al", "Al", "Al", "Al", "Al", "Al", "Al", "Al", "Ga", "Ga", "Ga", "Ga", "Ga", "Ga", "Ga", "Ga", "Ga", "Ga", "Ga", "Ga", "Ga", "Ga", "O", "O", "O", "O", "O", "O", "O", "O", "O", "O", "O", "O", "O", "O", "O", "O", "O", "O", "O", "O", "O", "O", "O", "O", "O", "O", "O", "O", "O", "O", "O", "O", "O", "O", "O", "O", "O", "O", "O", "O", "O", "O", "Ga", "Ga", "Ga", "Ga", "Ga", "Ga", "Ga", "Ga", "Ga", "Ga", "Ga", "Ga", "Ga", "Ga", "Ga", "Ga", "Ga", "Ga", "Ga", "Ga", "Ga", "Ga", "Ga", "Ga", "Ga", "Ga", "Ga", "Ga"], "cell": [[5.761, 0.0, 0.0], [-2.910677, 11.787965, 0.0], [0.0, 0.0, 20.981377]], "positions": [[0.19654, 1.929838, 0.0], [0.19654, 1.929838, 2.93893], [0.19654, 1.929838, 5.87786], [0.19654, 1.929838, 8.81679], [2.729912, 2.069231, 2.93893], [2.729912, 2.069231, 5.87786], [2.729912, 2.069231, 8.81679], [0.038425, 5.911523, 0.0], [0.038425, 5.911523, 2.93893], [0.038425, 5.911523, 5.87786], [0.038425, 5.911523, 8.81679], [2.811898, 5.876442, 2.93893], [2.811898, 5.876442, 5.87786], [2.811898, 5.876442, 8.81679], [0.120411, 9.718734, 0.0], [0.120411, 9.718734, 2.93893], [0.120411, 9.718734, 5.87786], [0.120411, 9.718734, 8.81679], [2.653783, 9.858127, 2.93893], [2.653783, 9.858127, 5.87786], [2.653783, 9.858127, 8.81679], [1.35656, 11.770425, 1.469465], [1.35656, 11.770425, 4.408395], [1.35656, 11.770425, 7.347325], [1.575749, 3.824751, 1.469465], [1.575749, 3.824751, 4.408395], [1.575749, 3.824751, 7.347325], [1.575749, 3.824751, 10.286255], [4.109122, 3.964144, 1.469465], [4.109122, 3.964144, 4.408395], [4.109122, 3.964144, 7.347325], [-1.258799, 7.823821, 1.469465], [-1.258799, 7.823821, 4.408395], [-1.258799, 7.823821, 7.347325], [-1.258799, 7.823821, 10.286255], [1.274574, 7.963214, 1.469465], [1.274574, 7.963214, 4.408395], [1.274574, 7.963214, 7.347325], [1.493763, 0.017541, 1.469465], [1.493763, 0.017541, 4.408395], [1.493763, 0.017541, 7.347325], [1.493763, 0.017541, 10.286255], [2.932264, 4.009838, 0.0], [2.932264, 4.009838, 2.93893], [2.932264, 4.009838, 5.87786], [2.932264, 4.009838, 8.81679], [-0.081942, 7.778127, 2.93893], [-0.081942, 7.778127, 5.87786], [-0.081942, 7.778127, 8.81679], [1.373397, 1.884144, 1.469465], [1.373397, 1.884144, 4.408395], [1.373397, 1.884144, 7.347325], [1.476926, 9.903821, 1.469465], [1.476926, 9.903821, 4.408395], [1.476926, 9.903821, 7.347325], [1.476926, 9.903821, 10.286255], [4.32818, 1.07619, 0.0], [4.32818, 1.07619, 2.93893], [4.32818, 1.07619, 5.87786], [4.32818, 1.07619, 8.81679], [-1.477857, 10.711776, 2.93893], [-1.477857, 10.711776, 5.87786], [-1.477857, 10.711776, 8.81679], [-0.022519, 4.817793, 1.469465], [-0.022519, 4.817793, 4.408395], [-0.022519, 4.817793, 7.347325], [2.872842, 6.970172, 1.469465], [2.872842, 6.970172, 4.408395], [2.872842, 6.970172, 7.347325], [2.872842, 6.970172, 10.286255], [0.147411, 1.95062, 11.814129], [0.147411, 1.95062, 14.869878], [0.147411, 1.95062, 17.925627], [2.735464, 2.037589, 11.814129], [2.735464, 2.037589, 14.869878], [2.735464, 2.037589, 17.925627], [2.735464, 2.037589, -0.0], [0.026306, 5.850513, 11.814129], [0.026306, 5.850513, 14.869878], [0.026306, 5.850513, 17.925627], [2.824017, 5.937453, 11.814129], [2.824017, 5.937453, 14.869878], [2.824017, 5.937453, 17.925627], [2.824017, 5.937453, -0.0], [0.114859, 9.750376, 11.814129], [0.114859, 9.750376, 14.869878], [0.114859, 9.750376, 17.925627], [2.702912, 9.837346, 11.814129], [2.702912, 9.837346, 14.869878], [2.702912, 9.837346, 17.925627], [2.702912, 9.837346, -0.0], [4.279355, 0.04347, 10.286255], [4.279355, 0.04347, 13.342004], [4.279355, 0.04347, 16.397753], [4.279355, 0.04347, 19.453502], [1.570197, 3.856394, 13.342004], [1.570197, 3.856394, 16.397753], [1.570197, 3.856394, 19.453502], [4.158251, 3.943363, 10.286255], [4.158251, 3.943363, 13.342004], [4.158251, 3.943363, 16.397753], [4.158251, 3.943363, 19.453502], [-1.307928, 7.844602, 13.342004], [-1.307928, 7.844602, 16.397753], [-1.307928, 7.844602, 19.453502], [1.280125, 7.931571, 10.286255], [1.280125, 7.931571, 13.342004], [1.280125, 7.931571, 16.397753], [1.280125, 7.931571, 19.453502], [-1.429032, 11.744495, 13.342004], [-1.429032, 11.744495, 16.397753], [-1.429032, 11.744495, 19.453502], [2.96342, 4.01699, 11.814129], [2.96342, 4.01699, 14.869878], [2.96342, 4.01699, 17.925627], [-0.113097, 7.770975, 11.814129], [-0.113097, 7.770975, 14.869878], [-0.113097, 7.770975, 17.925627], [-0.113097, 7.770975, -0.0], [1.342241, 1.876993, 10.286255], [1.342241, 1.876993, 13.342004], [1.342241, 1.876993, 16.397753], [1.342241, 1.876993, 19.453502], [1.508082, 9.910972, 13.342004], [1.508082, 9.910972, 16.397753], [1.508082, 9.910972, 19.453502], [4.314181, 1.061853, 11.814129], [4.314181, 1.061853, 14.869878], [4.314181, 1.061853, 17.925627], [-1.463858, 10.726112, 11.814129], [-1.463858, 10.726112, 14.869878], [-1.463858, 10.726112, 17.925627], [-1.463858, 10.726112, -0.0], [-0.00852, 4.83213, 10.286255], [-0.00852, 4.83213, 13.342004], [-0.00852, 4.83213, 16.397753], [-0.00852, 4.83213, 19.453502], [2.858842, 6.955836, 13.342004], [2.858842, 6.955836, 16.397753], [2.858842, 6.955836, 19.453502]]}, "structure_after_relaxing_A": {"symbols": ["O", "O", "O", "O", "O", "O", "O", "O", "O", "O", "O", "O", "O", "O", "O", "O", "O", "O", "O", "O", "O", "O", "O", "O", "O", "O", "O", "O", "O", "O", "O", "O", "O", "O", "O", "O", "O", "O", "O", "O", "O", "O", "Al", "Al", "Al", "Al", "Al", "Al", "Al", "Al", "Al", "Al", "Al", "Al", "Al", "Al", "Ga", "Ga", "Ga", "Ga", "Ga", "Ga", "Ga", "Ga", "Ga", "Ga", "Ga", "Ga", "Ga", "Ga", "O", "O", "O", "O", "O", "O", "O", "O", "O", "O", "O", "O", "O", "O", "O", "O", "O", "O", "O", "O", "O", "O", "O", "O", "O", "O", "O", "O", "O", "O", "O", "O", "O", "O", "O", "O", "O", "O", "O", "O", "O", "O", "Ga", "Ga", "Ga", "Ga", "Ga", "Ga", "Ga", "Ga", "Ga", "Ga", "Ga", "Ga", "Ga", "Ga", "Ga", "Ga", "Ga", "Ga", "Ga", "Ga", "Ga", "Ga", "Ga", "Ga", "Ga", "Ga", "Ga", "Ga"], "cell": [[5.761, 0.0, 0.0], [-2.910677, 11.787965, 0.0], [0.0, 0.0, 20.981377]], "positions": [[0.175653, 1.935268, 0.028103], [0.197449, 1.928222, 2.938893], [0.19654, 1.929838, 5.87786], [0.162813, 1.929656, 8.769702], [2.731591, 2.068353, 2.938984], [2.729912, 2.069231, 5.87786], [2.742899, 2.07331, 8.77919], [0.031584, 5.856548, -0.039411], [0.036427, 5.902899, 2.928901], [0.038425, 5.911523, 5.87786], [0.043587, 5.918863, 8.830472], [2.803118, 5.869853, 2.939831], [2.811898, 5.876442, 5.87786], [2.814223, 5.879052, 8.832962], [0.123242, 9.756216, 0.018467], [0.121077, 9.723464, 2.941693], [0.120411, 9.718734, 5.87786], [0.120546, 9.719997, 8.822045], [2.653894, 9.87506, 2.943797], [2.653783, 9.858127, 5.87786], [2.642348, 9.867071, 8.822482], [1.358884, 11.773034, 1.453293], [1.35656, 11.770425, 4.408395], [1.34778, 11.763836, 7.346424], [1.575884, 3.826014, 1.46421], [1.575749, 3.824751, 4.408395], [1.576416, 3.829482, 7.344562], [1.57858, 3.862234, 10.267788], [4.097686, 3.973088, 1.463773], [4.109122, 3.964144, 4.408395], [4.109232, 3.981078, 7.342457], [-1.292525, 7.823638, 1.516553], [-1.258799, 7.823821, 4.408395], [-1.257889, 7.822205, 7.347361], [-1.279686, 7.829251, 10.258152], [1.287561, 7.967292, 1.507065], [1.274574, 7.963214, 4.408395], [1.276253, 7.962335, 7.34727], [1.498926, 0.024881, 1.455782], [1.493763, 0.017541, 4.408395], [1.491765, 0.008917, 7.357354], [1.486923, -0.037434, 10.325666], [2.931856, 4.009609, -0.01368], [2.930736, 4.00957, 2.940321], [2.932264, 4.009838, 5.87786], [2.935332, 4.012916, 8.807669], [-0.078569, 7.77443, 2.94922], [-0.081942, 7.778127, 5.87786], [-0.075907, 7.782273, 8.812638], [1.379431, 1.888291, 1.473616], [1.373397, 1.884144, 4.408395], [1.376769, 1.880447, 7.337035], [1.479993, 9.906899, 1.478585], [1.476926, 9.903821, 4.408395], [1.475398, 9.903552, 7.345934], [1.476518, 9.903592, 10.299934], [4.317405, 1.078094, -0.019537], [4.330141, 1.070531, 2.932248], [4.32818, 1.07619, 5.87786], [4.311758, 1.055201, 8.82577], [-1.474339, 10.71758, 2.93101], [-1.477857, 10.711776, 5.87786], [-1.482392, 10.69627, 8.825681], [-0.027054, 4.802288, 1.460573], [-0.022519, 4.817793, 4.408395], [-0.019001, 4.823597, 7.355245], [2.85642, 6.949183, 1.460485], [2.872842, 6.970172, 4.408395], [2.874803, 6.964513, 7.354006], [2.862067, 6.972077, 10.305791], [0.133293, 1.957734, 11.82219], [0.147411, 1.95062, 14.869878], [0.146131, 1.968119, 17.93005], [2.737412, 2.039748, 11.821545], [2.735464, 2.037589, 14.869878], [2.734949, 2.042022, 17.928372], [2.741239, 2.078107, 0.019449], [0.028259, 5.851961, 11.830646], [0.026306, 5.850513, 14.869878], [0.017529, 5.84126, 17.927643], [2.826847, 5.944962, 11.82742], [2.824017, 5.937453, 14.869878], [2.820205, 5.927039, 17.915856], [2.816933, 5.881064, -0.037116], [0.125295, 9.750618, 11.772315], [0.114859, 9.750376, 14.869878], [0.117181, 9.748361, 17.925583], [2.669595, 9.838646, 11.765209], [2.702912, 9.837346, 14.869878], [2.70303, 9.837175, 17.924917], [2.681737, 9.84792, 0.028295], [4.272272, -0.012918, 10.32337], [4.275544, 0.033056, 13.351776], [4.279355, 0.04347, 16.397753], [4.282186, 0.050979, 19.440212], [1.572519, 3.854378, 13.342049], [1.570197, 3.856394, 16.397753], [1.580633, 3.856635, 19.495316], [4.137076, 3.953937, 10.257959], [4.158368, 3.943192, 13.342715], [4.158251, 3.943363, 16.397753], [4.124934, 3.944664, 19.502423], [-1.309207, 7.862101, 13.337582], [-1.307928, 7.844602, 16.397753], [-1.322045, 7.851716, 19.445441], [1.285901, 7.972089, 10.266805], [1.279611, 7.936005, 13.339259], [1.280125, 7.931571, 16.397753], [1.282074, 7.933731, 19.446086], [-1.437809, 11.735242, 13.339988], [-1.429032, 11.744495, 16.397753], [-1.427079, 11.745944, 19.436986], [2.970136, 4.020851, 11.809595], [2.96342, 4.01699, 14.869878], [2.968917, 4.012227, 17.936359], [-0.112787, 7.771449, 11.806312], [-0.113097, 7.770975, 14.869878], [-0.113981, 7.768711, 17.927715], [-0.115811, 7.771161, -0.017339], [1.339528, 1.877179, 10.303594], [1.341357, 1.874728, 13.339917], [1.342241, 1.876993, 16.397753], [1.342552, 1.877466, 19.46132], [1.513578, 9.906209, 13.331273], [1.508082, 9.910972, 16.397753], [1.514798, 9.914834, 19.458036], [4.308641, 1.043837, 11.822091], [4.314181, 1.061853, 14.869878], [4.316772, 1.067591, 17.918095], [-1.478146, 10.700592, 11.822362], [-1.463858, 10.726112, 14.869878], [-1.461232, 10.719149, 17.91857], [-1.472436, 10.726735, -0.019576], [-0.017097, 4.832753, 10.305831], [-0.005894, 4.825167, 13.349062], [-0.00852, 4.83213, 16.397753], [-0.022807, 4.80661, 19.44527], [2.861434, 6.961574, 13.349537], [2.858842, 6.955836, 16.397753], [2.853302, 6.93782, 19.44554]]}}, "run_times": ["r²SCAN relaxation of a strained layer in the DFT code, 2 runs (20 atoms): 35 s each on 16 vCPUs (AMD EPYC, Intel Xeon).", "r²SCAN bands and permittivity of a strained layer in the DFT code, 2 runs (20 atoms): 75 to 166 s each on 16 vCPUs (AMD EPYC).", "r²SCAN, HSE06, dielectric-dependent hybrid and spin–orbit levels of a strained layer in the DFT code, 2 runs (20 atoms): 64 to 84 s each on 16 vCPUs (AMD EPYC, Intel Xeon).", "r²SCAN relaxation of the superlattice (140 atoms): 174 s on 16 vCPUs (AMD EPYC)."]}